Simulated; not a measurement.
{"formula": "HgMoO4", "space_group": "C2/c", "property": "orbital make-up of the electronic states", "method": {"name": "r²SCAN, with Löwdin's projections of the states", "program": "our DFT code", "known_error": "In our tests on 61 crystals, our DFT code and VASP agreed within 0.05 eV on a centre and 1 point on a share nine times in ten, but another choice of orbitals often changes a share by 10 to 60% of itself, and typically moves a centre by 0.1 eV, or by 0.3 for an early metal's d and 0.7 for a metal's p."}, "notes": ["Our DFT code projects the states on free atoms' orbitals, made orthogonal by Löwdin's method, and our own script averages over energy, so counts and shares are approximate.", "A shell's centre is the mean energy of the middle 80% of its filled states, over all its element's atoms, and its marks are the means around their 10% and 90% points. Its count includes its share of the bonds, so a formally empty shell has one too.", "What a shell has below the lowest energy that is counted, as in the 2s bands of N, O and F, is left out, so its count can be short.", "Energies are from the valence-band top, and states are counted down to −12 eV, or −17 for Hg 5d. A shell may have gaps between its marks, so its centre is a mean and needn't be a level. Weight in a distant band can pull a mark far out, and the centre too.", "The shares of the highest filled and the lowest empty state are means over any states that are degenerate with them. Those within 0.3 eV can differ, since a flatter band nearby can outweigh that state.", "The rest of the states lies in shells that aren't named, such as most elements' outer s, or in no orbital, as between the atoms. At the lowest empty state it is so large that the named shells are a poor description. Most metals' empty p shells aren't projected on, so their neighbours' counts and shares take in part of that weight.", "These states are calculated without spin–orbit coupling, which would split Hg 5d.", "The remaining notes are on the crystal's structure and ground state.", "The gap in r²SCAN is typically 20 to 30% too narrow, by our tests."], "values": {"filled_shells": {"Hg 5d": {"electrons_per_atom": 9.7, "centre_eV": -4.89, "lower_mark_eV": -6.3, "upper_mark_eV": -2.6}, "Mo 4d": {"electrons_per_atom": 3.4, "centre_eV": -4.03, "lower_mark_eV": -5.9, "upper_mark_eV": -2.3}, "O 2p": {"electrons_per_atom": 4.8, "centre_eV": -2.56, "lower_mark_eV": -5.5, "upper_mark_eV": -0.7}}, "shares_within_0.3_eV_of_the_valence_band_top_percent": {"O 2p": 75, "Hg 5d": 14, "Mo 4d": 1, "the rest": 10}, "shares_within_0.3_eV_of_the_conduction_band_bottom_percent": {"Mo 4d": 42, "O 2p": 17, "Hg 5d": 2, "the rest": 39}, "shares_of_the_highest_filled_state_percent": {"O 2p": 71, "Hg 5d": 15, "Mo 4d": 1, "the rest": 13}, "shares_of_the_lowest_empty_state_percent": {"Mo 4d": 39, "O 2p": 14, "Hg 5d": 2, "the rest": 45}}, "structure": {"cell": {"a": 11.279, "b": 6.135, "c": 5.139, "beta": 111.58}, "sites": [["Hg", "4c", 0.25, 0.25, 0], ["Mo", "4e", 0, 0.1911, 0.25], ["O", "8f", 0.0984, 0.0898, 0.0345], ["O", "8f", 0.113, 0.3633, 0.4706]], "relaxed_in": "r²SCAN", "starting_structure": "a measured one from the Crystallography Open Database"}, "ground_state": {"method": "r²SCAN", "program": "our DFT code", "energy_above_hull_meV_per_atom": 0, "magnetic_order": "none"}, "run_times": {"this_property": ["Our DFT code, r²SCAN single point with density of states (12 atoms, 150 k-points, 1,452-point k-mesh for the density of states): 20 s on 16 vCPUs (AMD EPYC)."]}}